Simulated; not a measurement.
{"formula": "CoIr3", "space_group": "Pmm2", "property": "band gap", "method": {"name": "HSE06, without phonons or spin–orbit coupling", "program": "dft", "known_error": "In our tests HSE06 closed several narrow gaps, of up to 0.3 eV, and an optical one of 0.75 eV. A zero can also be false where the real crystal has a lower symmetry."}, "notes": ["The remaining notes are on the crystal's structure and ground state.", "r²SCAN puts the magnetic metals Cr, Fe and Co too low in energy beside many of their compounds, so one that has been made can seem unstable, most of all where that element is among its competing phases.", "r²SCAN can give a metal moments that are too large, or that the real one lacks, and can choose the wrong order."], "caution": "The crystal's structure or ground state is in some doubt; see the notes after the results.", "values": {"band_gap_eV": 0.0}, "structure": {"cell": {"a": 2.701, "b": 4.31, "c": 4.673}, "sites": [["Co", "1a", 0, 0, 0], ["Ir", "1b", 0, 0.5, 0.3283], ["Ir", "1c", 0.5, 0, 0.499], ["Ir", "1d", 0.5, 0.5, 0.8353]], "relaxed_in": "r²SCAN", "starting_structure": "a calculated one from the Alexandria database"}, "ground_state": {"method": "r²SCAN", "program": "dft", "energy_above_hull_meV_per_atom": 32, "band_gap_eV": 0.0, "band_gap_with_spin_orbit_eV": 0.0, "magnetic_order": "ferromagnetic"}, "notes_on_the_results": {"notes": ["Neither spin has a gap at the Fermi level in HSE06.", "The remaining notes are on the crystal's structure and ground state.", "Another structure of this formula, one built by analogy with a form of NiIr₃, in space group I4/mmm, lies 30 meV per atom below the crystal."]}, "run_times": {"this_property": ["HSE06 single point with band energies (4 atoms, 350 k-points, bands at 14 k-points, spin-polarised): 51 s on 16 vCPUs (AMD EPYC).", "HSE06 single point (4 atoms, 350 k-points, spin-polarised): 32 s on 16 vCPUs (Intel Xeon).", "Together these used 22 vCPU-minutes."]}}